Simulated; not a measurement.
{"formula": "Ba3(BO3)(PO4)", "space_group": "P6_3mc", "property": "Seebeck coefficient against doping and temperature", "of": {"carriers": "electrons"}, "method": {"name": "Boltzmann equation at a constant relaxation time, on HSE06's bands with spin–orbit coupling, as our own script fitted them to its levels and r²SCAN's", "program": "The DFT code and BoltzTraP2 26.3.1", "known_error": "In our only tests with gaps over 1 eV in r²SCAN, on three oxides and TiCoSb, whose gaps reach 2.2 eV, it fell short of all 14 measured coefficients, typically by a third. Our checks add no k-points between the lines that a note describes, so a value can occasionally be off by several times what they show, above all where many bands cross near an edge, as in a supercell."}, "notes": ["Each mass is that of one parabolic band with as many electrons and the same conductivity or Seebeck coefficient.", "The values without an axis are for grains of all orientations side by side.", "While one sign of carrier conducts, the coefficient depends on how the relaxation time changes with energy, and not on its length. The second set of values has scattering in proportion to the density of states, which in doped crystals missed measurements by more, nearly always falling short, and sometimes had the wrong sign.", "The highest power factor is sought among the dopings of 10¹⁷ to 10²¹ per cm³ that give the coefficient the carriers' own sign, and leave the Fermi level within 0.5 eV of the gap.", "Doping only moves the Fermi level in the static crystal's bands, which is crude at 10²¹ per cm³. Phonon drag and polarons are left out, and whether the crystal can be so doped or so heated isn't calculated.", "The remaining notes are on the crystal's structure and ground state.", "The gap in r²SCAN is typically 20 to 30% too narrow, by our tests."], "structure": {"cell": {"a": 5.521, "c": 14.723}, "sites": [["Ba", "2a", 0, 0, 0], ["Ba", "2b", "1/3", "2/3", 0.1213], ["Ba", "2b", "1/3", "2/3", 0.8374], ["B", "2b", "1/3", "2/3", 0.4787], ["P", "2a", 0, 0, 0.2231], ["O", "2a", 0, 0, 0.3276], ["O", "6c", 0.1511, 0.8489, 0.6866], ["O", "6c", 0.4786, 0.5214, 0.478]], "relaxed_in": "r²SCAN", "starting_structure": "a calculated one from the Materials Project"}, "values": {"net_doping_per_cm3": [1e+18, 1e+19, 1e+20, 1e+21], "seebeck_coefficient_microvolt_per_K": {"300 K": [-436, -243, -87, -15], "600 K": [-526, -330, -148, -31], "900 K": [-579, -382, -193, -49]}, "seebeck_coefficient_with_scattering_by_density_of_states_microvolt_per_K": {"300 K": [-387, -197, -55, 17], "600 K": [-474, -278, -101, 26], "900 K": [-523, -326, -138, 16]}, "seebeck_coefficient_by_axis_microvolt_per_K": {"a": {"300 K": [-437, -244, -88, -19], "600 K": [-530, -333, -153, -36], "900 K": [-585, -387, -199, -55]}, "c": {"300 K": [-434, -241, null, null], "600 K": [-518, null, null, null], "900 K": [null, null, null, null]}}, "conductivity_over_relaxation_time_1e18_per_ohm_m_s": {"300 K": [0.043, 0.42, 4.0, 22], "600 K": [0.04, 0.39, 3.7, 20], "900 K": [0.035, 0.35, 3.3, 17]}, "conductivity_over_relaxation_time_by_axis_1e18_per_ohm_m_s": {"a": {"300 K": [0.045, 0.45, 4.3, 28], "600 K": [0.043, 0.43, 4.1, 25], "900 K": [0.039, 0.38, 3.6, 21]}, "c": {"300 K": [0.037, 0.37, null, null], "600 K": [0.033, null, null, null], "900 K": [null, null, null, null]}}, "fermi_level_above_the_conduction_band_bottom_eV": {"300 K": [-0.06, 0.0, 0.11, 0.43], "600 K": [-0.19, -0.06, 0.09, 0.4], "900 K": [-0.34, -0.16, 0.05, 0.36]}, "conductivity_mass_in_electron_masses": {"300 K": [0.66, 0.67, 0.71, 1.3], "600 K": [0.71, 0.71, 0.76, 1.4], "900 K": [0.81, 0.81, 0.87, 1.6]}, "seebeck_mass_in_electron_masses": {"300 K": [0.64, 0.64, 0.66, 0.49], "600 K": [0.65, 0.65, 0.65, 0.52], "900 K": [0.65, 0.65, 0.65, 0.55]}, "highest_power_factor_over_relaxation_time_1e10_W_per_m_K2_s": {"300 K": 3.3, "600 K": 8.2, "900 K": 12}, "doping_at_that_power_factor_per_cm3": {"300 K": 4e+19, "600 K": 1e+20, "900 K": 1e+20}, "seebeck_coefficient_at_that_power_factor_microvolt_per_K": {"300 K": -133, "600 K": -148, "900 K": -164}, "gap_of_these_bands_eV": 5.0}, "ground_state": {"method": "r²SCAN", "program": "dft", "energy_above_hull_meV_per_atom": 29, "magnetic_order": "none"}, "notes_on_the_results": {"notes": ["The bands are r²SCAN's, corrected by a fit to HSE06's own levels at 26 k-points. Near the edges the fit misses a point that is left out of it by about 1 meV, on average.", "The bands have a gap of 5.00 eV, against a gap of 3.87 eV in r²SCAN with spin–orbit coupling.", "The sums count the calculated bands' states within 1.2 eV of the band edges, with BoltzTraP2's limit on the Fermi function's argument (fd._FD_XMAX) set to 60. For the second set, our script finds the mean squared velocity at each energy in bins of 0.005 meV, on up to eight randomly shifted k-meshes.", "BoltzTraP2 interpolated the bands from 63 k-points that symmetry leaves distinct, and misses further points near the edges by about 1 meV. The crystal's lattice planes lie up to 14.7 Å apart, so each k-point near a band edge was put on a line of 12 across the zone, at right angles to those planes. As a check, the sums were repeated with lines of half as many, and with a Fourier series that is smoother from one line to the next, each time with other random shifts. That changes the given tables of Seebeck coefficients and conductivities by 5% or less, with a coefficient's size taken as at least 86 μV/K and at most 500. Any that it changes by over 5%, or doesn't give, is null, as is an axis's coefficient wherever its conductivity is. So is any mass or power factor that rests on one, or itself changes by over 10%, or whose best doping isn't settled."]}, "run_times": {"this_property": ["r²SCAN+SOC single point with band energies, 4 runs (24 atoms, 32 k-points): from 25 s (bands at 6 k-points) to 68 s (bands at 47 k-points) on 16 vCPUs, summing to 2.9 min.", "Gaussian-process model of a hybrid's correction to the bands, 3 runs: 1 to 2 s each on 4 vCPUs (AMD EPYC), summing to 5 s.", "HSE06+SOC single point with band energies, 3 runs (24 atoms, 18 k-points, light settings): from 2.0 min (bands at 2 k-points) to 4.3 min (bands at 9 k-points) on 32 vCPUs (AMD EPYC), summing to 10 min.", "BoltzTraP2, band interpolation and Boltzmann transport, 3 runs (24 atoms, 28 bands): from 27 s (63 irreducible k-points) to 34 s (36 irreducible k-points) on 4 vCPUs (AMD EPYC), summing to 91 s.", "Together these used 6.3 vCPU-hours."]}}